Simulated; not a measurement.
{"formula": "CoBr2", "space_group": "P-3m1", "property": "the elastic constants, and the bulk, shear and Young's moduli", "method": {"name": "small strains, starting from the crystal as relaxed in r²SCAN+U+rVV10 (U = 2.3 eV on Co)", "program": "our DFT code", "run_in": "r²SCAN+U+rVV10", "as_run": ["Our DFT code strained the relaxed crystal, in r²SCAN+U+rVV10."], "by_quantity": ["bulk modulus: r²SCAN+U+rVV10, Hill's mean"], "in_general": "The cell is strained slightly along each independent direction, its atoms are relaxed, and the elastic constants are read from the stresses, in the ground state's own method and magnetic order. The moduli are Hill's means for a dense polycrystal at 0 K. They say how a perfect crystal gives at first, and nothing of when it yields or breaks. Our DFT code, VASP or ABINIT gives the forces and stresses, and our own scripts fit the constants to them. Outside our DFT code they also relax the atoms, and they correct VASP's stress for its cutoff."}, "caution": "Some of these results are doubtful; see the notes after them.", "values": {"bulk_modulus_in_GPa": 26, "shear_modulus_in_GPa": 14, "Young's_modulus_in_GPa": 35}, "structure": {"cell": {"a": 3.745, "c": 6.101}, "sites": [["Co", "1a", 0, 0, 0], ["Br", "2d", "1/3", "2/3", 0.2356]], "relaxed_in": "r²SCAN+U+rVV10 (U = 2.3 eV on Co)", "starting_structure": "a calculated one from the Materials Project"}, "notes_on_the_results": {"notes": ["Our DFT code strained the relaxed crystal, in r²SCAN+U+rVV10.", "Elastic constants in GPa (atoms relaxed under strains of about 1%, x along a and y in the plane of a and b): C₁₁ = 74.3, C₁₂ = 25.7, C₁₃ = 9.4, C₃₃ = 27.2, C₄₄ = 6.7, C₁₄ = −1.8.", "A polycrystal, by Hill's mean: bulk modulus 25.6 GPa, shear modulus 13.6 GPa, Young's modulus 34.6 GPa, Poisson's ratio 0.27. The crystal is so anisotropic that the mean is only a rough guide, since Reuss's and Voigt's bounds put the bulk modulus between 21.8 and 29.4 GPa and the shear modulus between 10.9 and 16.3 GPa."]}, "run_times": {"this_calculation": ["Our DFT code, r²SCAN+U+rVV10 relaxation in a fixed cell for the elastic constants, 5 runs (6 atoms, 144 k-points, spin-polarised): from 8 s (1 step) to 1.8 min (4 steps) on 16 vCPUs (Intel Xeon), summing to 5.3 min."]}}